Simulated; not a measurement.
{"formula": "Rb5GeP3", "space_group": "Pnma", "property": "surface energy and band edges", "of": {"face": "(1 0 0)", "termination": "Rb, with Rb at 0.17 Å and P at 0.64 Å beneath it as cut"}, "method": {"name": "r²SCAN+rVV10 on a slab, with HSE06 for the band edges that are marked so", "program": "dft", "known_error": "In our tests on ten faces, ionisation energies were on average 0.4 eV off in HSE06 and 0.8 in r²SCAN, and up to 1.1 and 1.7 too low (MgO), and seven faces' affinities 0.3 and 0.4 eV off on average, and up to 0.9 and 1.2; the surface energy is untested."}, "notes": ["The cut breaks 11.9 Rb–P (3.47 to 3.60 Å) bonds per nm², besides 16.7 Rb–Rb (3.70 to 4.41 Å) contacts, for the two new faces together.", "The slab is bare and stoichiometric. A learned potential (PET-OMat) chose its cut and starting positions, from which r²SCAN+rVV10 relaxed it, with its middle held. A reconstruction may have been missed."], "caution": "The crystal's structure or ground state is in some doubt; see the notes after the results.", "structure": {"cell": {"a": 13.851, "b": 5.534, "c": 15.164}, "sites": [["Rb", "4c", 0.0539, 0.25, 0.1529], ["Rb", "4c", 0.066, 0.25, 0.4459], ["Rb", "4c", 0.1167, 0.25, 0.6828], ["Rb", "4c", 0.2807, 0.25, 0.287], ["Rb", "4c", 0.3553, 0.25, 0.5455], ["Ge", "4c", 0.2614, 0.25, 0.9261], ["P", "4c", 0.1, 0.25, 0.9057], ["P", "4c", 0.3135, 0.25, 0.0672], ["P", "4c", 0.3665, 0.25, 0.8107]], "relaxed_in": "r²SCAN+rVV10", "starting_structure": "a measured one from the Crystallography Open Database", "slab": {"atoms": 72, "thickness_A": 27.7, "surface_cell": {"a": 5.53, "b": 15.16, "gamma": 90.0}}}, "values": {"surface_energy_J_per_m2": 0.31, "ionisation_energy_eV": 2.46, "electron_affinity_eV": 1.48, "ionisation_energy_hse06_eV": 2.69, "electron_affinity_hse06_eV": 1.24, "gap_at_face_eV": 0.98, "tensile_surface_stress_averaged_over_directions_N_per_m": 0.5, "outer_atoms_move_out_from_slab_middle_A": {"Rb": -0.34}}, "ground_state": {"method": "r²SCAN+rVV10", "program": "dft", "energy_above_hull_meV_per_atom": 0, "magnetic_order": "none"}, "notes_on_the_results": {"notes": ["Another cut of this face gives 0.35 J/m².", "The remaining notes are on the crystal's structure and ground state.", "At its size, the gap in r²SCAN+rVV10 is typically 20 to 40% too narrow, by our tests, and can be under half the real one."]}, "run_times": {"this_property": ["The learned potential PET-OMat, first guess at the structure, which DFT may not use (36 atoms): 15 s on 4 vCPUs (AMD EPYC).", "The learned potential PET-OMat, screening and relaxations of candidate slabs, 4 runs: from 94 s (at most 128 atoms, 1 face) to 11 min (at most 128 atoms, 12 faces) on 16 vCPUs (AMD EPYC), summing to 22 min.", "r²SCAN+rVV10 relaxation in a fixed cell, 8 runs (cell with vacuum): from 30 s (36 atoms, 6 k-points, 7 steps) to 2.3 min (108 atoms, 8 k-points, 5 steps) on 16 vCPUs, summing to 9.9 min.", "r²SCAN+rVV10 single point, 15 runs: from 12 s (36 atoms, 6 k-points, cell with vacuum) to 1.9 min (72 atoms, 18 k-points, cell with vacuum) on 16 vCPUs, summing to 11 min.", "r²SCAN+rVV10 single point (36 atoms, 3 k-points, cell with vacuum): 32 s on 4 vCPUs (Intel Xeon).", "r²SCAN+rVV10 single point with band energies, 5 runs: from 16 s (36 atoms, 12 k-points, bands at 1 k-point) to 2.9 min (108 atoms, 12 k-points, bands at 13 k-points, cell with vacuum) on 16 vCPUs, summing to 8.3 min.", "r²SCAN+rVV10 single point with band energies (36 atoms, 6 k-points, bands at 1 k-point): 41 s on 4 vCPUs (Intel Xeon).", "HSE06 single point with band energies (36 atoms, 4 k-points, bands at 2 k-points): 46 s on 32 vCPUs (Intel Xeon).", "HSE06 single point, 4 runs (cell with vacuum): from 43 s (36 atoms, 3 k-points) to 2.4 min (72 atoms, 3 k-points) on 16 vCPUs, summing to 6.7 min.", "Together these used 16 vCPU-hours.", "These runs were for 4 cuts of its faces together."]}}